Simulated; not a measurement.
{"formula": "SrIn2As2", "space_group": "P6_3/mmc", "property": "the elastic constants, and the bulk, shear and Young's moduli", "method": {"name": "small strains, starting from the crystal as relaxed in optB86b-vdW", "program": "VASP 6.6.1", "run_in": "optB86b-vdW", "as_run": ["VASP strained the relaxed crystal, in optB86b-vdW."], "in_general": "The cell is strained slightly along each independent direction, its atoms are relaxed, and the elastic constants are read from the stresses, in the ground state's own method and magnetic order. The moduli are Hill's means for a dense polycrystal at 0 K. They say how a perfect crystal gives at first, and nothing of when it yields or breaks. Our DFT code, VASP or ABINIT gives the forces and stresses, and our own scripts fit the constants to them. Outside our DFT code they also relax the atoms, and they correct VASP's stress for its cutoff."}, "notes": ["VASP strained the relaxed crystal, in optB86b-vdW."], "structure": {"cell": {"a": 4.261, "c": 18.106}, "sites": [["Sr", "2a", 0, 0, 0], ["In", "4f", "1/3", "2/3", 0.1726], ["As", "4f", "1/3", "2/3", 0.6075]], "relaxed_in": "optB86b-vdW", "starting_structure": "a calculated one from the Materials Project"}, "values": {"bulk_modulus_in_GPa": 47, "shear_modulus_in_GPa": 29, "Young's_modulus_in_GPa": 72}, "notes_on_the_results": {"notes": ["Elastic constants in GPa (atoms relaxed under strains of about 1%, x along a and y in the plane of a and b): C₁₁ = 87.8, C₁₂ = 25.9, C₁₃ = 27.5, C₃₃ = 85.9, C₄₄ = 27.2.", "A polycrystal, by Hill's mean: bulk modulus 47.0 GPa, shear modulus 29.1 GPa, Young's modulus 72.3 GPa, Poisson's ratio 0.24."]}, "run_times": {"this_calculation": ["The learned potential PET-OMat, finite-difference Hessian to precondition DFT's relaxation, 5 runs (10 atoms): 7 to 10 s each on 4 vCPUs (Intel Xeon), summing to 38 s.", "VASP, optB86b-vdW relaxation in a fixed cell for the elastic constants, 5 runs (10 atoms, 784 k-points, 3 steps): 16 to 39 min each on 16 vCPUs, summing to 2.2 h.", "VASP, optB86b-vdW single point for the elastic constants (10 atoms, 784 k-points): 6.9 min on 16 vCPUs (AMD EPYC).", "Together these used 38 vCPU-hours."]}}